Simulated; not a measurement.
{"fragment": "CH2C(CH2)OH", "formula": "C3H5O", "face": "Cu(111)", "about": "Part of a network of reactions for the thermal atomic layer deposition of Cu on itself. The slab was cut from the crystal at rev-vdW-DF2's lattice (a = 3.608 Å), and is 6.2 Å thick, with its lowest 50% of atoms held. In rev-vdW-DF2's tests of this slab with Cl, CO and an adatom, a finer k-mesh than the energies' moved an energy of adsorption by up to 0.02 eV (1.4%), a wider cell (where the site was the same) by 0.03 eV (2.2%), and more held layers by 0.04 eV (3.0%), where the percentages are of those energies' mean size.", "method": "Plane-wave PAW DFT. rev-vdW-DF2 made the structures and vibrations, from starts that learned potentials proposed, and r²SCAN+rVV10, optB88-vdW and RPBE are single points on those structures. optB88-vdW is close kin to rev-vdW-DF2, so their agreement shows little, and RPBE has no dispersion, so it binds large fragments too weakly. A star marks what is adsorbed. Each fragment is alone in its cell on a clean face, where a film that grows is crowded and rough. Energies are electronic, with no zero-point energy unless they say so. The slab is Cu64, with its lowest 32 atoms held, in a cell of 0.90 nm² by 22.5 Å, with a dipole correction. Its k-mesh is 2×2 shifted for structures and 4×4 shifted for energies, which are extrapolated from a Gaussian smearing of 0.2 eV. Each energy had a search for lower electronic states. rev-vdW-DF2's also tested for a magnet, and the other methods have spin only where it found one. Free molecules and solids were relaxed in rev-vdW-DF2 too, in cells and meshes of their own, and each method has one cutoff for them and the slab. Atoms count as bonded within 1.22 times the sum of their covalent radii plus 0.1 Å, and hollows of different stacking aren't told apart. Wavenumbers are with the slab held still, so by the reduced mass the stretch of a bond to one of its atoms is too low, by up to about half where that atom is much the lighter.", "search": "The learned potential PET-MAD relaxed 112 starts, which were made by docking it at random sites. It then tried 64 changes to the lowest. Another learned potential relaxed 144 more starts. DFT relaxed 2 of the proposed structures.", "known_errors": ["Against 9 binding energies of H, O and small molecules on Ru, Rh and Ir, derived from measurements, the mean absolute error was 0.33 eV (29% of the mean size) in rev-vdW-DF2, 0.49 (43%) in r²SCAN+rVV10, 0.33 (29%) in optB88-vdW and 0.29 (25%) in RPBE. In rev-vdW-DF2, all of them were too strong. RPBE's error is mostly that of NH₃ and two alkanes, which it binds too weakly or not at all. In rev-vdW-DF2, 7 differences between them of over 0.2 eV (0.61 on average) were 25% off, and 100% had the right sign. So rev-vdW-DF2 missed our pass mark (0.2 eV and 25%, with differences under 50% off and 85% right in sign). Trends between faces are barely tested. No measured case had a halogen, a precursor or a large ligand, or was on Mo or a compound.", "A random 75 early fragments were searched again, about three times as hard and from another seed. In rev-vdW-DF2 that found a state over 0.1 eV lower (3% of a mean formation energy) in 6 of them, by at most 0.8 eV. The larger ones among them had had about 50 to 65 starts on PET-MAD, where later ones have 112."], "first_starts_that_became_something_else_on_PET-MAD": {"cyclo[C(OH)CH2CH2]*": 2}, "formation_energy_eV": {"reaction": "3 CH4(g) + H2O(g) → CH2C(CH2)OH* + 4.5 H2(g)", "rev-vdW-DF2": 3.36, "r²SCAN+rVV10": 3.47, "optB88-vdW": 3.29, "RPBE": 4.75, "range": "1.46 eV, 39% of their mean size (0.18 eV without RPBE)", "signs": "agree"}, "in_rev-vdW-DF2": {"bonded": "C to 1 Cu (×2)", "bonds_to_the_slab_Å": {"C1–Cu(s)": [2.1], "C5–Cu(s)": [2.11]}, "own_bonds_Å": {"C1–H2": 1.09, "C1–H3": 1.09, "C1–C4": 1.42, "C4–C5": 1.42, "C5–H6": 1.09, "C5–H7": 1.09, "C4–O8": 1.36, "O8–H9": 0.98}, "bader_charge_e": -0.21, "bader_charges_e": {"C1": -0.15, "H2": 0.04, "H3": 0.03, "C4": 0.49, "C5": -0.16, "H6": 0.04, "H7": 0.02, "O8": -1.09, "H9": 0.56}, "work_function_eV": {"clean": 5.02, "with_it": 4.4}, "d_band_centre_of_the_bonded_atoms_when_clean_eV": -2.44, "largest_move_of_a_slab_atom_Å": 0.16, "wavenumbers_cm-1": "54 69 78 120 282 293 409 471 493 618 638 705 780 865 889 984 1003 1157 1308 1362 1433 1470 3011 3021 3085 3103 3541", "structure_Å": "C1 0.00 0.00 2.24; H2 -0.94 -0.40 2.62; H3 0.88 -0.60 2.49; C4 0.17 1.40 2.38; C5 1.39 2.11 2.24; H6 2.29 1.53 2.44; H7 1.42 3.13 2.65; O8 -0.99 2.10 2.59; H9 -0.82 3.06 2.53; Cu(s) -0.07 -0.08 0.14; Cu(s) 1.28 2.23 0.14"}, "run_times": ["a search for a fragment's poses with the learned potential PET-MAD (73 atoms): 540 s on 16 vCPUs (Intel Xeon).", "relaxations with a learned potential, and not DFT (73 atoms): 32 s on one shared H100.", "rev-vdW-DF2 relaxation of a slab, 3 runs (64 to 73 atoms): 33 to 935 s each on 16 vCPUs (AMD EPYC, Intel Xeon).", "rev-vdW-DF2 single point on a slab, with a search for lower electronic states, 3 runs (64 to 73 atoms): 61 to 375 s each on 16 vCPUs (AMD EPYC, Intel Xeon).", "r²SCAN+rVV10 single point on a slab, with a search for lower electronic states, 2 runs (64 to 73 atoms): 156 to 814 s each on 16 vCPUs (AMD EPYC, Intel Xeon).", "optB88-vdW single point on a slab, with a search for lower electronic states, 2 runs (64 to 73 atoms): 51 to 63 s each on 16 vCPUs (AMD EPYC).", "RPBE single point on a slab, with a search for lower electronic states, 2 runs (64 to 73 atoms): 42 to 53 s each on 16 vCPUs (AMD EPYC).", "rev-vdW-DF2 force constants of an adsorbate by finite differences in the DFT code, 2 runs (73 atoms): 446 to 1,089 s each on 16 vCPUs (AMD EPYC, Intel Xeon)."]}